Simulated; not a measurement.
{"formula": "CsBi4Te6", "space_group": "C2/m", "property": "relaxed structure and ground state", "method": {"name": "vdW-DF2", "program": "VASP 6.6.1", "in_general": "The crystal is relaxed with density functional theory in VASP, a plane-wave PAW code, using vdW-DF2, a nonlocal van der Waals functional, with spin. DFT starts from a learned potential's guess (PET-MAD or PET-OMat) where that lies near the starting structure, and from the starting structure too where the guess goes far. A few collinear magnetic orders are tried wherever a moment survives, and the relaxation keeps the starting symmetry unless such an order lowers it. All this is at 0 K, for perfectly ordered crystals, without zero-point energy, spin–orbit coupling or a Hubbard U. VASP gives the energies, forces and stresses, and our own optimiser moves the atoms and the cell, with the stress corrected for the finite cutoff.", "caveats": ["Spin–orbit coupling, which is left out, may narrow or close this gap. In our tests on 266 insulators with bismuth, pooled over methods from PBE and r²SCAN to hybrids and G₀W₀, it took 0.45 eV off the gap in the median, and up to 1.7."]}, "structure": {"cell": {"a": 54.737, "b": 4.619, "c": 15.062, "beta": 100.72}, "sites": [["Cs", "4i", 0.0561, 0, 0.0195], ["Cs", "4i", 0.3122, 0, 0.9794], ["Bi", "4i", 0.0144, 0, 0.2937], ["Bi", "4i", 0.0414, 0, 0.6478], ["Bi", "4i", 0.1354, 0, 0.254], ["Bi", "4i", 0.1642, 0, 0.5949], ["Bi", "4i", 0.2644, 0, 0.2401], ["Bi", "4i", 0.2872, 0, 0.5893], ["Bi", "4i", 0.3842, 0, 0.2153], ["Bi", "4i", 0.4107, 0, 0.5535], ["Te", "4i", 0.082, 0, 0.2953], ["Te", "4i", 0.107, 0, 0.604], ["Te", "4i", 0.1259, 0, 0.923], ["Te", "4i", 0.204, 0, 0.2576], ["Te", "4i", 0.225, 0, 0.5737], ["Te", "4i", 0.2392, 0, 0.8982], ["Te", "4i", 0.324, 0, 0.2574], ["Te", "4i", 0.3446, 0, 0.5691], ["Te", "4i", 0.3772, 0, 0.8834], ["Te", "4i", 0.4407, 0, 0.2104], ["Te", "4i", 0.4655, 0, 0.5267], ["Te", "4i", 0.4918, 0, 0.8494]], "relaxed_in": "vdW-DF2", "starting_structure": "a measured one from the Crystallography Open Database", "before_relaxation": {"space_group": "C2/m", "cell": {"a": 51.68, "b": 4.385, "c": 14.458, "beta": 101.48}, "sites": [["Cs", "4i", 0.0544, 0, 0.0091], ["Cs", "4i", 0.313, 0, 0.984], ["Bi", "4i", 0.015, 0, 0.2875], ["Bi", "4i", 0.0395, 0, 0.636], ["Bi", "4i", 0.1362, 0, 0.2502], ["Bi", "4i", 0.1627, 0, 0.5917], ["Bi", "4i", 0.2647, 0, 0.2411], ["Bi", "4i", 0.2876, 0, 0.5888], ["Bi", "4i", 0.3856, 0, 0.2222], ["Bi", "4i", 0.4115, 0, 0.5632], ["Te", "4i", 0.0799, 0, 0.2845], ["Te", "4i", 0.1043, 0, 0.6001], ["Te", "4i", 0.1235, 0, 0.921], ["Te", "4i", 0.202, 0, 0.2563], ["Te", "4i", 0.2249, 0, 0.5766], ["Te", "4i", 0.2396, 0, 0.9015], ["Te", "4i", 0.3245, 0, 0.2572], ["Te", "4i", 0.3467, 0, 0.5726], ["Te", "4i", 0.3772, 0, 0.891], ["Te", "4i", 0.4426, 0, 0.2194], ["Te", "4i", 0.4678, 0, 0.5388], ["Te", "4i", 0.4924, 0, 0.8594]]}}, "values": {"volume_Å3_per_atom": 42.52, "density_g_per_cm3": 6.16, "formation_energy_eV_per_atom": -0.378, "band_gap_eV": 0.31, "least_direct_gap_eV": 0.31, "magnetic_order": "none"}, "measured": ["Measured at an unlisted temperature: a = 51.680 Å, b = 4.385 Å, c = 14.458 Å and β = 101.48° (Lin et al., Dalton Transactions, 2016; COD 7039715). The relaxed volume is 16.5% larger. In the measured cell, the relaxed fractional coordinates put every atom within 0.20 Å of its measured place."], "notes_on_the_results": {"notes": ["Relaxed CsBi₄Te₆: space group C2/m, 44 atoms in the primitive cell, 42.52 Å³ per atom, 6.16 g/cm³", "Neighbours: Cs1 has 10 Te at 4.13 to 4.58 Å. Cs2 has 9 Te at 3.95 to 4.31 Å. Bi1 has 5 Te (2 at 3.13, 2 at 3.57 and 1 at 3.70 Å) and 1 Bi at 3.33 Å. Bi2 has 5 Te (2 at 3.17, 2 at 3.47 and 1 at 3.77 Å) and 1 Bi at 3.33 Å. Bi3 has 6 Te (3 at 3.09 to 3.10 and 3 at 3.54 to 3.74 Å). Bi4 and Bi6 have 6 Te at 3.16 to 3.40 Å [BiTe₆ octahedron, angles 84 to 94°]. Bi5, Bi7 and Bi8 have 6 Te at 3.09 to 3.67 Å. Te1 has 4 Bi (1 at 3.10, 2 at 3.22 and 1 at 3.70 Å) and 1 Cs at 4.13 Å. Te2, Te5 and Te8 have 6 Bi at 3.16 to 3.77 Å. Te3, Te6 and Te9 have 2 Bi at 3.09 Å (97° apart) and 3 Cs at 3.95 to 4.34 Å. Te4 has 4 Bi (2 at 3.24, 1 at 3.37 and 1 at 3.74 Å) and 2 Cs at 4.21 Å. Te7 has 4 Bi (2 at 3.19, 1 at 3.22 and 1 at 3.47 Å) and 1 Cs at 4.12 Å. Te10 has 3 Bi (1 at 3.11 and 2 at 3.17 Å) and 2 Cs at 4.19 Å. Te11 has 5 Bi (1 at 3.10, 2 at 3.47 and 2 at 3.57 Å). Te12 has 2 Bi at 3.13 Å (95° apart) and 4 Cs (2 at 4.25 and 2 at 4.58 Å).", "DFT ends in this structure both from the starting structure and from a learned potential's guess.", "Formation energy: −0.378 eV per atom, from bcc Cs (space group Im-3m), rhombohedral Bi (space group R-3m) and trigonal Te (space group P3_121).", "Magnetism: no moments survive from a start with parallel spins.", "Band gap (vdW-DF2): 0.31 eV, direct, at Γ. Spin–orbit coupling, which is left out, may narrow or close this gap. In our tests on 266 insulators with bismuth, pooled over methods from PBE and r²SCAN to hybrids and G₀W₀, it took 0.45 eV off the gap in the median, and up to 1.7."]}, "run_times": {"this_calculation": ["The learned potential PET-MAD, first guess at the structure, which DFT may not use (44 atoms): 12 s on 4 vCPUs (AMD EPYC).", "VASP, vdW-DF2 single point, 2 runs (44 atoms, 10 k-points, spin-polarised, light settings): 28 to 36 min each on 32 vCPUs.", "The learned potential PET-OMat, finite-difference Hessian to precondition DFT's relaxation, 3 runs (44 atoms): 15 to 21 s each on 4 vCPUs, summing to 51 s.", "VASP, vdW-DF2 relaxation, 3 runs (44 atoms): from 81 min (10 k-points, 8 steps) to 3.4 h (10 k-points, 10 steps) on 32 vCPUs (AMD EPYC), summing to 7.4 h.", "VASP, vdW-DF2 single point with band energies (44 atoms, 40 k-points, bands at 84 k-points): 90 min on 32 vCPUs (AMD EPYC).", "Together these used 317 vCPU-hours."]}}